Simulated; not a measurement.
{"formula": "Sr4Ir6O19", "space_group": "I23", "property": "surface energy and work function", "of": {"face": "(1 1 0)", "terminations": ["O, with Sr2O3 at 0.31 Å beneath it as cut", "Ir, with SrO2 at 0.87 Å beneath it as cut"]}, "method": {"name": "r²SCAN on a slab", "program": "dft", "known_error": "In our r²SCAN tests on four faces of Fe and Ni, work functions were 0.25 to 1.0 eV too low, and Fe's mean surface energy matched measurement; other magnets' are untested."}, "notes": ["The slab was started in the crystal's magnetic order, and no other was tried at the face.", "The surface stress is rough: in our test on one face of a metal, it went from 0.8 to 1.9 N/m with the mesh and the thickness.", "The moments are sizes, for each element's outermost atoms, however deep those lie. Each is within a sphere whose radius is about 0.4 of its atom's shortest bond, so a change in that bond at the face changes the value by that alone.", "The cut breaks 9.9 Sr–O (2.39 to 2.76 Å) and 6.6 Ir–O (1.92 to 1.98 Å) bonds per nm², for the two new faces together.", "The slab's two sides differ, so its energy and stress are their means, and any pair of numbers is in the order of the terminations.", "The slab is bare and stoichiometric. A learned potential (PET-OMat) chose its cut and starting positions, from which r²SCAN relaxed it, with its middle held. A reconstruction may have been missed, and no other thickness was tried.", "The values leave out spin–orbit coupling.", "The remaining notes are on the crystal's structure and ground state.", "Without a U, r²SCAN can turn an insulating oxide or halide with moments into a metal.", "The magnetic orders were compared without spin–orbit coupling, which is strong on Ir, and can change which is lowest.", "r²SCAN can give a metal moments that are too large, or that the real one lacks, and can choose the wrong order."], "caution": "The crystal's structure or ground state is in some doubt; see the notes after the results.", "structure": {"cell": {"a": 9.273}, "sites": [["Sr", "8c", 0.1488, 0.1488, 0.1488], ["Ir", "12e", 0.1613, 0.5, 0], ["O", "2a", 0, 0, 0], ["O", "12d", 0.3595, 0, 0], ["O", "24f", -0.0039, 0.2918, 0.3397]], "relaxed_in": "r²SCAN", "starting_structure": "a calculated one from the Alexandria database", "slab": {"atoms": 116, "thickness_A": 13.1, "surface_cell": {"a": 9.27, "b": 13.11, "gamma": 90.0}}}, "values": {"mean_surface_energy_J_per_m2": 1.25, "work_function_eV": [4.83, 5.0], "mean_tensile_surface_stress_averaged_over_directions_N_per_m": 0.5, "outer_atoms_move_out_from_slab_middle_A": [{"O": -0.13}, {"Ir": -0.41}], "moment_within_spheres_of_topmost_atoms_μB": [{"Ir": 0.54}, {"Ir": 0.32}], "their_moment_within_spheres_in_the_crystal_μB": [{"Ir": 0.51}, {"Ir": 0.51}]}, "ground_state": {"method": "r²SCAN", "program": "dft", "energy_above_hull_meV_per_atom": 0, "magnetic_order": "antiferromagnetic"}, "notes_on_the_results": {"notes": ["Another cut of this face gives 1.2 J/m², as the mean of its two sides.", "Another cut of this face gives 1.26 J/m², as the mean of its two sides.", "The remaining notes are on the crystal's structure and ground state.", "Spin–orbit coupling takes the ground state's density of states at the Fermi level from 0.20 to 0.41 per eV per atom.", "By the formula's charges, its Ir has four 5d electrons, and in an octahedron spin–orbit coupling usually leaves such an ion with no moment (J = 0). So the real crystal may well have no moments on Ir, and no order of them. In our tests K₂OsBr₆ and Ba₂YIrO₆ kept their moments even with the coupling, though both are really non-magnetic (Warzanowski et al., doi:10.1103/PhysRevB.108.125120, 2023; and Hammerath et al., arXiv:1707.06027, 2017)."]}, "run_times": {"this_property": ["The learned potential PET-OMat, first guess at the structure, which DFT may not use (58 atoms): 13 s on 4 vCPUs (Intel Xeon).", "The learned potential PET-OMat, screening and relaxations of candidate slabs, 6 runs: from 8 s (at most 96 atoms) to 6.1 min (at most 158 atoms, 1 face) on 16 vCPUs, summing to 14 min.", "r²SCAN relaxation in a fixed cell, 5 runs (116 atoms, spin-polarised, cell with vacuum): from 6.3 min (9 k-points, 9 steps) to 26 min (12 k-points, 17 steps) on 16 vCPUs (AMD EPYC), summing to 68 min.", "r²SCAN single point, 8 runs (spin-polarised): from 3.4 min (58 atoms, 252 k-points) to 21 min (116 atoms, 30 k-points, cell with vacuum) on 16 vCPUs (AMD EPYC), summing to 78 min.", "Together these used 43 vCPU-hours.", "These runs were for 5 cuts of its faces together."]}}